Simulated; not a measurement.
{"material": "amorphous Ta₀.₉Sc₀.₁O₂.₄ on monolayer WS₂", "family": "amorphous insulators on monolayer channels", "design": {"channel": "WS2", "host": "Ta", "guest": "Sc", "share": 0.1, "nitrogen": 0}, "what": "one periodic stack of amorphous Ta₀.₉Sc₀.₁O₂.₄ and monolayer WS₂, with two interfaces", "formula": "Sc3Ta29W12H8O81S24", "method": "A stack is periodic, with one perfect trigonal prismatic sheet of 12 formula units between the two faces of a film of the insulator. The film was melted and quenched alone by the learned potential PET-MAD, with every mass set to 25 u, and four hydrogens on each face, which extra anions balance (two H₂O in an oxide). Restraints kept it within 21 Å, the anions apart, and each hydrogen on an anion near its face. That potential, with D3's dispersion, laid the sheet on the film and set the stack's height. Then r²SCAN+rVV10 relaxed its atoms for up to about eight steps at Γ, and r²SCAN at one other k-point lined up the sheet and the film's middle by the potentials at their atoms. The insulator's edges are medians over 6 cells of the glass alone, which PET-MAD quenched and r²SCAN relaxed. They are from PBE0 with 1/ε∞ of exact exchange, in one snapshot of PET-MAD's zero-point and 300 K vibrations. The sheet is cut from the 2H crystal, as r²SCAN+rVV10 relaxes that. Its edges are the free sheet's in HSE06, each moved as spin–orbit coupling moves r²SCAN's. The code is our DFT code, but for the crystal, the spin–orbit shifts and the glass's ε∞, which are VASP's.", "check_against_measurements": {"summary": "This method failed its check, against 20 barriers for holes by photoemission on MoS₂ and WS₂ of one or more layers. A change of insulator was 1.31 eV off (root mean square), where 0.5 was allowed and predicting no change gives 1.28. The values were 1.0 eV off, and the worst, one each of TiO₂ and ZnO, 2.5 eV. Three changes of channel on silica were 0.95 eV off, against 0.57. Six conduction edges by internal photoemission were from 0.4 eV too low to 1.4 eV too high. These figures are from before hydrogen was tethered to the anions in the melt. The channel's gap, which the barrier for electrons subtracts, is unchecked, as are the density, the permittivity and the bonds.", "properties": {}}, "caveats": ["The barriers rest on the dipoles of the film's faces, which the potential and the assumed amount of hydrogen set, and the standard errors leave that out. The potential feels no long-range field, and nothing keeps a film unpolarised. So a stack's barriers are for the film's middle, between faces whose own can differ by 2 eV. An insulator that is grown on a sheet may meet it quite differently, and its screening of the sheet's gap isn't included.", "A stack has a gap if r²SCAN gives it over 0.3 eV at its one k-point. The others are averaged in, and the mean is unsound if they are the majority.", "By our own rule, a cell is partly crystallised if its cations' strongest Bragg peak is over half a perfect crystal's. Glassy ones have 0.15 to 0.4 of it, and some lie between.", "The hybrid's gaps of these glasses can miss those of real films by about 2 eV either way. Silica's is 9.9 eV against a measured 8.9 (Afanas'ev and Stesmans, 2000).", "The quick quench leaves defects in some films, such as molecules of water, or silicon with under four anions."], "this_stack": {"electron_barrier_ev": 0.773, "hole_barrier_ev": 2.709, "r2scan_gap_at_one_k_point_ev": 2.43}, "mean_of_all_stacks": {"electron_barrier_ev": 0.782, "hole_barrier_ev": 2.702, "percent_with_a_gap": 100.0}, "partly_crystallised": false, "strongest_bragg_peak_of_the_cations": 0.29, "closest_pair_across_without_hydrogen": {"atoms": "S–O", "angstrom": 2.86}, "hydrogens_on_no_anion": 0, "oxygens_with_two_or_more_hydrogens": 1, "quench_ps": 14.4, "structure_from_learned_potential": {"lattice_angstrom": [[10.97, 0.0, 0.0], [-5.485, 9.5, 0.0], [0.0, 0.0, 25.208]], "sites_fractional": [["W", 0.1565, 0.6735, 0.0573], ["S", 0.8226, 0.3397, 0.9958], ["S", 0.8237, 0.3411, 0.1196], ["W", 0.3232, 0.0069, 0.0577], ["S", 0.9893, 0.6735, 0.9958], ["S", 0.9894, 0.6729, 0.1192], ["W", 0.1562, 0.1734, 0.0575], ["S", 0.8237, 0.8406, 0.9959], ["S", 0.8224, 0.8392, 0.1198], ["W", 0.3223, 0.5063, 0.0566], ["S", 0.9898, 0.1731, 0.9956], ["S", 0.9911, 0.1748, 0.1198], ["W", 0.4897, 0.8405, 0.0577], ["S", 0.156, 0.5073, 0.995], ["S", 0.1574, 0.5077, 0.1191], ["W", 0.4887, 0.3393, 0.0574], ["S", 0.1566, 0.006, 0.9957], ["S", 0.1564, 0.007, 0.1196], ["W", 0.656, 0.6739, 0.0573], ["S", 0.3231, 0.3393, 0.9951], ["S", 0.323, 0.3412, 0.1191], ["W", 0.8248, 0.0074, 0.0583], ["S", 0.4899, 0.6745, 0.9951], ["S", 0.4879, 0.6734, 0.118], ["W", 0.6568, 0.1739, 0.0581], ["S", 0.3248, 0.841, 0.9962], ["S", 0.3221, 0.8401, 0.1195], ["W", 0.8229, 0.5065, 0.0575], ["S", 0.4903, 0.1731, 0.9958], ["S", 0.4895, 0.1739, 0.1197], ["W", 0.9897, 0.8401, 0.0579], ["S", 0.656, 0.5064, 0.9956], ["S", 0.6549, 0.5067, 0.1187], ["W", 0.9901, 0.34, 0.0575], ["S", 0.6584, 0.0074, 0.9971], ["S", 0.6563, 0.0069, 0.12], ["O", 0.9538, 0.1155, 0.6397], ["Sc", 0.0025, 0.5571, 0.6447], ["O", 0.8023, 0.6276, 0.228], ["O", 0.9866, 0.5495, 0.4695], ["O", 0.1238, 0.1073, 0.5238], ["O", 0.7087, 0.269, 0.604], ["Ta", 0.5285, 0.0848, 0.823], ["O", 0.4542, 0.9304, 0.7757], ["O", 0.0877, 0.7754, 0.2399], ["O", 0.5754, 0.0652, 0.4999], ["Ta", 0.9042, 0.3884, 0.5085], ["O", 0.8875, 0.8788, 0.7086], ["Ta", 0.3234, 0.6022, 0.5929], ["O", 0.3228, 0.0221, 0.8281], ["O", 0.8535, 0.0824, 0.356], ["O", 0.5524, 0.6286, 0.4402], ["O", 0.1616, 0.0301, 0.7421], ["Ta", 0.57, 0.3469, 0.7598], ["O", 0.7256, 0.8795, 0.4936], ["Ta", 0.6093, 0.5861, 0.5842], ["O", 0.9573, 0.1557, 0.7484], ["O", 0.3722, 0.149, 0.4626], ["Ta", 0.5531, 0.295, 0.619], ["O", 0.078, 0.7563, 0.6038], ["O", 0.0205, 0.4208, 0.3421], ["O", 0.7295, 0.748, 0.6231], ["O", 0.2001, 0.3429, 0.2763], ["Sc", 0.2843, 0.2508, 0.4074], ["O", 0.2413, 0.9245, 0.5397], ["O", 0.3692, 0.199, 0.3436], ["Ta", 0.5777, 0.2045, 0.4445], ["O", 0.9783, 0.1261, 0.2472], ["Sc", 0.101, 0.7021, 0.5239], ["O", 0.2305, 0.3803, 0.5844], ["O", 0.4849, 0.6242, 0.5391], ["O", 0.7262, 0.1623, 0.8006], ["O", 0.4118, 0.8446, 0.2404], ["O", 0.3875, 0.4509, 0.3642], ["O", 0.9365, 0.65, 0.6964], ["Ta", 0.09, 0.1986, 0.5787], ["O", 0.2173, 0.842, 0.4454], ["O", 0.9323, 0.3499, 0.6694], ["O", 0.3116, 0.6136, 0.2943], ["Ta", 0.3606, 0.575, 0.4676], ["O", 0.7147, 0.3282, 0.4971], ["Ta", 0.2637, 0.8727, 0.2652], ["O", 0.478, 0.3372, 0.6811], ["O", 0.3344, 0.0653, 0.2496], ["Ta", 0.7877, 0.7538, 0.4715], ["Ta", 0.5904, 0.5342, 0.3814], ["O", 0.7066, 0.5143, 0.632], ["O", 0.6881, 0.9206, 0.2624], ["O", 0.6198, 0.437, 0.3164], ["Ta", 0.0327, 0.0715, 0.7062], ["Ta", 0.7912, 0.6819, 0.6872], ["O", 0.1178, 0.2803, 0.3826], ["O", 0.5033, 0.3795, 0.5672], ["O", 0.9583, 0.2861, 0.4598], ["O", 0.2755, 0.6053, 0.4054], ["O", 0.4286, 0.8038, 0.5788], ["O", 0.2809, 0.9109, 0.6788], ["O", 0.2983, 0.3891, 0.467], ["O", 0.4981, 0.8261, 0.35], ["Ta", 0.8051, 0.1723, 0.6269], ["O", 0.5376, 0.0166, 0.8898], ["Ta", 0.9224, 0.2633, 0.387], ["O", 0.4101, 0.3815, 0.7725], ["O", 0.9483, 0.2493, 0.5601], ["O", 0.0159, 0.4339, 0.7736], ["Ta", 0.623, 0.5545, 0.2544], ["O", 0.4483, 0.5573, 0.6408], ["O", 0.6123, 0.1796, 0.2879], ["O", 0.2325, 0.5887, 0.5235], ["O", 0.5665, 0.3721, 0.4181], ["O", 0.6981, 0.0081, 0.5849], ["O", 0.5309, 0.6437, 0.2258], ["O", 0.4961, 0.3674, 0.2298], ["O", 0.465, 0.1499, 0.7442], ["O", 0.4495, 0.8024, 0.4658], ["O", 0.1964, 0.2821, 0.693], ["O", 0.1736, 0.7501, 0.7674], ["Ta", 0.1826, 0.9926, 0.4734], ["O", 0.7396, 0.2471, 0.3995], ["Ta", 0.2209, 0.9496, 0.6144], ["Ta", 0.5762, 0.9106, 0.5268], ["O", 0.7248, 0.6155, 0.5225], ["O", 0.7814, 0.6782, 0.4034], ["O", 0.9317, 0.8682, 0.2989], ["O", 0.4153, 0.1105, 0.6083], ["O", 0.1875, 0.8004, 0.8916], ["O", 0.2338, 0.6117, 0.8526], ["O", 0.2556, 0.8377, 0.3372], ["O", 0.6132, 0.6609, 0.3174], ["O", 0.6576, 0.5654, 0.7364], ["O", 0.4814, 0.0294, 0.4037], ["Ta", 0.3637, 0.8351, 0.4007], ["Ta", 0.2899, 0.9564, 0.7539], ["Ta", 0.3656, 0.4305, 0.7079], ["O", 0.7411, 0.3612, 0.7343], ["O", 0.7254, 0.1093, 0.6935], ["O", 0.2036, 0.5997, 0.6433], ["Ta", 0.5007, 0.7592, 0.2809], ["O", 0.9785, 0.8259, 0.4891], ["O", 0.5801, 0.2902, 0.8285], ["Ta", 0.475, 0.234, 0.285], ["Ta", 0.2135, 0.4479, 0.3356], ["Ta", 0.1901, 0.5932, 0.7812], ["O", 0.9693, 0.5098, 0.568], ["O", 0.1359, 0.0603, 0.629], ["O", 0.3171, 0.5624, 0.7413], ["O", 0.1255, 0.048, 0.415], ["Ta", 0.867, 0.9959, 0.2924], ["Ta", 0.8469, 0.2605, 0.7436], ["H", 0.9912, 0.8406, 0.2794], ["H", 0.6212, 0.0992, 0.2787], ["H", 0.1192, 0.2548, 0.2612], ["H", 0.9065, 0.6735, 0.2295], ["H", 0.6055, 0.0199, 0.915], ["H", 0.0918, 0.7787, 0.8964], ["H", 0.2359, 0.888, 0.8703], ["H", 0.2176, 0.6828, 0.8727]]}, "structure_after_r2scan": {"lattice_angstrom": [[10.97, 0.0, 0.0], [-5.485, 9.5, 0.0], [0.0, 0.0, 25.208]], "sites_fractional": [["W", 0.1352, 0.7148, 0.0627], ["S", 0.8012, 0.3806, 0.0006], ["S", 0.8014, 0.3821, 0.1255], ["W", 0.3009, 0.0478, 0.0634], ["S", 0.9684, 0.7152, 0.0004], ["S", 0.9682, 0.7144, 0.1241], ["W", 0.1347, 0.2148, 0.0634], ["S", 0.8011, 0.8817, 0.0011], ["S", 0.8012, 0.88, 0.126], ["W", 0.3009, 0.5476, 0.0628], ["S", 0.9679, 0.2142, 0.0012], ["S", 0.9687, 0.2157, 0.1258], ["W", 0.4675, 0.8812, 0.0636], ["S", 0.1343, 0.5476, 0.0006], ["S", 0.1349, 0.5483, 0.1253], ["W", 0.4668, 0.3803, 0.0629], ["S", 0.1348, 0.0483, 0.0009], ["S", 0.134, 0.0476, 0.1258], ["W", 0.6341, 0.7148, 0.063], ["S", 0.3006, 0.3806, 0.0007], ["S", 0.3015, 0.3817, 0.1256], ["W", 0.8025, 0.0479, 0.064], ["S", 0.4677, 0.7153, 0.0006], ["S", 0.4666, 0.7145, 0.1246], ["W", 0.6348, 0.2153, 0.0634], ["S", 0.3029, 0.8829, 0.0014], ["S", 0.3001, 0.8809, 0.1258], ["W", 0.8013, 0.5475, 0.0625], ["S", 0.4676, 0.2137, 0.0008], ["S", 0.4675, 0.2139, 0.1251], ["W", 0.9678, 0.8815, 0.063], ["S", 0.6337, 0.5477, 0.0006], ["S", 0.6342, 0.5469, 0.1242], ["W", 0.9678, 0.3812, 0.0632], ["S", 0.6361, 0.0484, 0.0025], ["S", 0.6348, 0.0483, 0.1261], ["O", 0.9604, 0.1056, 0.6385], ["Sc", 0.0047, 0.5442, 0.6428], ["O", 0.8094, 0.6068, 0.2279], ["O", 0.9932, 0.5344, 0.4665], ["O", 0.132, 0.0933, 0.5235], ["O", 0.7115, 0.2544, 0.603], ["Ta", 0.5393, 0.0651, 0.8205], ["O", 0.4666, 0.9185, 0.7707], ["O", 0.0887, 0.7583, 0.2409], ["O", 0.5855, 0.0533, 0.4978], ["Ta", 0.9114, 0.3747, 0.5067], ["O", 0.8961, 0.8672, 0.7065], ["Ta", 0.3283, 0.5905, 0.5902], ["O", 0.3316, 0.0064, 0.824], ["O", 0.8653, 0.0694, 0.3561], ["O", 0.5658, 0.6205, 0.439], ["O", 0.1703, 0.018, 0.7392], ["Ta", 0.5735, 0.3288, 0.7571], ["O", 0.7341, 0.8702, 0.4917], ["Ta", 0.6171, 0.5778, 0.5824], ["O", 0.9654, 0.1443, 0.7467], ["O", 0.3811, 0.1374, 0.4626], ["Ta", 0.5566, 0.2827, 0.6161], ["O", 0.0685, 0.745, 0.6021], ["O", 0.0291, 0.4064, 0.3405], ["O", 0.7377, 0.7372, 0.622], ["O", 0.2084, 0.3276, 0.2767], ["Sc", 0.2989, 0.243, 0.4077], ["O", 0.2438, 0.9054, 0.5383], ["O", 0.3775, 0.1885, 0.3429], ["Ta", 0.5875, 0.1936, 0.4424], ["O", 0.9903, 0.1143, 0.2465], ["Sc", 0.0878, 0.692, 0.5214], ["O", 0.2379, 0.3681, 0.5827], ["O", 0.4965, 0.6208, 0.5371], ["O", 0.7379, 0.1542, 0.7993], ["O", 0.4151, 0.8334, 0.2388], ["O", 0.3969, 0.4422, 0.3645], ["O", 0.9428, 0.6358, 0.6966], ["Ta", 0.0975, 0.1866, 0.5776], ["O", 0.224, 0.8331, 0.4424], ["O", 0.9382, 0.3389, 0.6674], ["O", 0.3215, 0.6013, 0.2931], ["Ta", 0.3712, 0.5656, 0.4655], ["O", 0.7218, 0.3169, 0.4962], ["Ta", 0.2666, 0.8626, 0.2629], ["O", 0.4856, 0.3268, 0.6784], ["O", 0.3329, 0.0547, 0.2483], ["Ta", 0.7924, 0.7422, 0.4688], ["Ta", 0.6008, 0.5236, 0.3785], ["O", 0.715, 0.5042, 0.6302], ["O", 0.6939, 0.9191, 0.2623], ["O", 0.6257, 0.4271, 0.3142], ["Ta", 0.0395, 0.0588, 0.7043], ["Ta", 0.7977, 0.6676, 0.6858], ["O", 0.13, 0.2732, 0.3839], ["O", 0.5129, 0.3726, 0.5645], ["O", 0.9648, 0.269, 0.4598], ["O", 0.2836, 0.5949, 0.4037], ["O", 0.4328, 0.7924, 0.5768], ["O", 0.2853, 0.8948, 0.6747], ["O", 0.3126, 0.3802, 0.4673], ["O", 0.5063, 0.816, 0.3491], ["Ta", 0.8096, 0.1587, 0.6251], ["O", 0.5458, 0.9848, 0.8842], ["Ta", 0.9342, 0.2505, 0.3864], ["O", 0.4175, 0.3687, 0.7703], ["O", 0.9549, 0.2398, 0.5599], ["O", 0.0241, 0.4235, 0.7708], ["Ta", 0.6294, 0.5452, 0.2517], ["O", 0.4545, 0.5459, 0.6375], ["O", 0.614, 0.1681, 0.2835], ["O", 0.2402, 0.57, 0.5211], ["O", 0.5733, 0.3589, 0.4158], ["O", 0.7031, 0.9944, 0.5838], ["O", 0.5453, 0.645, 0.2235], ["O", 0.495, 0.3592, 0.2294], ["O", 0.4713, 0.1351, 0.7383], ["O", 0.4554, 0.7911, 0.4641], ["O", 0.2057, 0.2719, 0.6912], ["O", 0.1847, 0.739, 0.7647], ["Ta", 0.1922, 0.9811, 0.4714], ["O", 0.7499, 0.2352, 0.3988], ["Ta", 0.2211, 0.9346, 0.6126], ["Ta", 0.5821, 0.8968, 0.525], ["O", 0.7345, 0.6076, 0.521], ["O", 0.7903, 0.664, 0.4013], ["O", 0.9239, 0.8466, 0.2977], ["O", 0.4141, 0.1017, 0.6043], ["O", 0.194, 0.7793, 0.89], ["O", 0.2432, 0.595, 0.8498], ["O", 0.2653, 0.8313, 0.3353], ["O", 0.6171, 0.6491, 0.3154], ["O", 0.6613, 0.5526, 0.734], ["O", 0.4885, 0.0187, 0.4028], ["Ta", 0.3714, 0.8234, 0.3977], ["Ta", 0.299, 0.9449, 0.7512], ["Ta", 0.3747, 0.4211, 0.706], ["O", 0.7483, 0.3497, 0.7333], ["O", 0.7334, 0.0982, 0.6923], ["O", 0.2064, 0.5884, 0.6397], ["Ta", 0.5079, 0.7517, 0.2782], ["O", 0.9851, 0.8102, 0.4872], ["O", 0.5797, 0.2665, 0.8253], ["Ta", 0.477, 0.2229, 0.2825], ["Ta", 0.2222, 0.4366, 0.3345], ["Ta", 0.1998, 0.5817, 0.7788], ["O", 0.9731, 0.4996, 0.5654], ["O", 0.1403, 0.0491, 0.6285], ["O", 0.3276, 0.5536, 0.7384], ["O", 0.135, 0.0407, 0.4144], ["Ta", 0.8733, 0.9852, 0.2908], ["Ta", 0.8571, 0.2508, 0.7416], ["H", 0.9886, 0.8232, 0.2797], ["H", 0.6265, 0.0903, 0.2731], ["H", 0.127, 0.24, 0.2606], ["H", 0.9139, 0.6547, 0.2313], ["H", 0.5832, 0.0088, 0.92], ["H", 0.1042, 0.7622, 0.9028], ["H", 0.2385, 0.8686, 0.8703], ["H", 0.226, 0.6638, 0.8712]]}, "definitions": "The barrier for holes is the channel's valence edge less the insulator's, and that for electrons is the insulator's conduction edge less the channel's. By our own rule, the glass's valence edge passes over one filled level for every 20 anions, which in oxides usually puts it 0.2 to 0.7 eV under the highest, and with nitrogen can put it further. Its conduction edge passes over up to as many empty levels that are spread over fewer than ten atoms.", "run_times": ["r²SCAN and HSE06 on the channel in our DFT code, 2 runs (3 to 12 atoms): 22 to 28 s each on 16 vCPUs (AMD EPYC, Intel Xeon).", "melt, quench and vibrations of the glass with PET-MAD, 6 runs (102 atoms): 1,667 to 2,326 s each on 4 vCPUs (AMD EPYC).", "r²SCAN relaxation of the glass in our DFT code, 6 runs (102 atoms): 134 to 610 s each on 16 vCPUs (AMD EPYC, Intel Xeon).", "levels of the glass in our DFT code, once with HSE06 and twice with dielectric-dependent PBE0, 6 runs (102 atoms): 219 to 523 s each on 16 vCPUs (AMD EPYC, Intel Xeon).", "melt and quench of the film with PET-MAD, 16 runs (121 atoms): 1,872 to 2,459 s each on 4 vCPUs (AMD EPYC).", "relaxation of the sheet on the film with PET-MAD and D3, 16 runs (157 atoms): 323 to 616 s each on 4 vCPUs (AMD EPYC).", "r²SCAN+rVV10 relaxation of the stack in our DFT code, 16 runs (157 atoms): 62 to 310 s each on 16 vCPUs (AMD EPYC, Intel Xeon)."]}